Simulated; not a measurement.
{"formula": "CoSeO4·H2O", "space_group": "C2/c", "property": "effective masses", "method": {"name": "r²SCAN+U without spin–orbit coupling or phonons, as the bare bands' conductivity masses, averaged over each edge's carriers at 300 K", "program": "The DFT code and BoltzTraP2 26.3.1"}, "notes": ["A carrier's mass is the harmonic mean over directions.", "The distance to the next band is the least at one k-point, among the states within 0.1 eV of the edge.", "The moments are held in their order, which a real crystal may have lost at 300 K. Another order, even of nearly the same energy, can halve or double a heavy mass.", "These masses can depend strongly on the U, and with the same U two codes differed by a quarter in one of our tests. Real carriers in such a crystal may hop as small polarons, which are left out.", "The remaining notes are on the crystal's structure and ground state.", "In our tests on oxides, the gap in r²SCAN with a U missed measured ones by 0.5 eV on average, and was about as often too wide as too narrow.", "r²SCAN+U can choose the wrong magnetic order, or give one to a crystal that really has none."], "caution": "Some of these results are doubtful; see the notes after them.", "values": {"electron_mass_mₑ": 0.55, "electron_masses_by_direction_mₑ": {"along a": 0.5, "along b": 0.55, "normal to the ab plane": 0.6}, "electron_density_of_states_mass_mₑ": 0.53, "effective_density_of_conduction_states_at_300_K_per_cm3": 9.8e+18, "distance_to_the_next_conduction_band_of_its_spin_eV": 0.22, "hole_mass_mₑ": 15, "hole_masses_by_direction_mₑ": {"at 7° from c": 9.8, "along b": 14, "at 7° from the normal to the bc plane": 45}, "hole_density_of_states_mass_mₑ": 13, "effective_density_of_valence_states_at_300_K_per_cm3": 1.2e+21, "distance_to_the_next_valence_band_of_its_spin_eV": 0.0}, "structure": {"cell": {"a": 7.064, "b": 8.055, "c": 7.563, "beta": 116.59}, "sites": [["Co", "4c", 0.25, 0.25, 0], ["H", "8f", 0.0792, 0.0473, 0.7013], ["Se", "4e", 0, 0.4133, 0.25], ["O", "4e", 0, 0.8801, 0.25], ["O", "8f", 0.0108, 0.2977, 0.0765], ["O", "8f", 0.2154, 0.4691, 0.8482]], "relaxed_in": "r²SCAN+U (U = 2.3 eV on Co)", "starting_structure": "a calculated one from the Materials Project"}, "ground_state": {"method": "r²SCAN+U", "program": "dft", "energy_above_hull_meV_per_atom": 0, "magnetic_order": "antiferromagnetic"}, "notes_on_the_results": {"notes": ["The magnetic cell is twice as large as the crystal's primitive cell. That folds the bands, so the next band can be the same one, brought from another wavevector."], "on_the_method": {"known_error": "We have no test on magnets or on bands as narrow as its holes', whose masses depend strongly on the functional and the U, and whose real carriers often hop as small polarons."}}, "run_times": {"this_property": ["r²SCAN+U single point with band energies, 5 runs (36 atoms, 120 k-points, spin-polarised): from 68 s (bands at 52 k-points) to 2.0 min (bands at 243 k-points) on 16 vCPUs (AMD EPYC), summing to 8.2 min.", "BoltzTraP2, band interpolation and Boltzmann transport (36 atoms, 18 bands, 449 irreducible k-points): 10 s on 4 vCPUs (AMD EPYC).", "Together these used 2.2 vCPU-hours."]}}